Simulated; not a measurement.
{"formula": "Ag2CdSnS4", "space_group": "Pm", "property": "Seebeck coefficient against doping and temperature", "of": {"carriers": "holes"}, "method": {"name": "Boltzmann equation at a constant relaxation time, on HSE06's bands with spin–orbit coupling", "program": "The DFT code and BoltzTraP2 26.3.1", "known_error": "In our tests on five undoped semimetals at 300 K, it had the wrong sign in two, and missed the measured coefficients by 8 to 79 μV/K, while it gave another, Fe₂VAl, a false gap of about 1 eV. In later tests with the DFT code on ScAs and WSi₂, whose bands overlap by over 1 eV, it had the right signs, and missed their small coefficients by up to 7 μV/K. In our tests on 16 doped crystals with gaps under 1 eV in r²SCAN, it missed 66 measured coefficients by 20 μV/K in the median, and nine in ten by under 70. Our tests had bands that were fitted to HSE06's levels at fewer k-points."}, "notes": ["The undoped values hang on the gap, and the coefficient above all on the assumption that electrons and holes have the same relaxation time. At 300 K they hold only for a perfect crystal, since a real one's defects can outnumber so few carriers.", "Each mass is that of one parabolic band with as many holes and the same conductivity or Seebeck coefficient. Those are of the holes alone, and count the undoped crystal's own among them.", "The values without an axis are for grains of all orientations side by side. In so low a symmetry the axes are the conductivity's principal ones, which are found anew at each doping and temperature.", "While one sign of carrier conducts, the coefficient depends on how the relaxation time changes with energy, and not on its length. The second set of values has scattering in proportion to the density of states, which in doped crystals missed measurements by more, nearly always falling short, and sometimes had the wrong sign.", "Doping only moves the Fermi level in the static crystal's bands, which is crude at 10²¹ per cm³. Phonon drag and polarons are left out, and whether the crystal can be so doped or so heated isn't calculated.", "The remaining notes are on the crystal's structure and ground state.", "r²SCAN+rVV10 puts Cu's and Ag's filled d levels too high, so such a compound's gap is typically 0.6 to 1.1 eV too narrow, and can close."], "caution": "Some of these results are doubtful; see the notes after them.", "values": {"net_doping_per_cm3": [1e+18, 1e+19, 1e+20, 1e+21], "seebeck_coefficient_microvolt_per_K": {"300 K": [495, 300, 130, 46], "600 K": [190, 401, 223, 93], "900 K": [-146, 192, 284, 132]}, "seebeck_coefficient_with_scattering_by_density_of_states_microvolt_per_K": {"300 K": [434, 241, 76, 10], "600 K": [-373, 220, 147, 27], "900 K": [-251, -269, 130, 54]}, "seebeck_coefficient_by_axis_microvolt_per_K": {"best conducting": {"300 K": [485, 290, 120, 37], "600 K": [286, 387, 206, 77], "900 K": [-108, 232, 264, 115]}, "second": {"300 K": [524, 329, 155, 52], "600 K": [63, 426, 251, 106], "900 K": [-179, 149, 309, 151]}, "third": {"300 K": [532, 336, 160, 65], "600 K": [17, 439, 267, 120], "900 K": [-190, 124, 323, 157]}}, "conductivity_over_relaxation_time_1e18_per_ohm_m_s": {"300 K": [0.039, 0.38, 3.2, 20], "600 K": [0.051, 0.29, 2.6, 19], "900 K": [0.4, 0.37, 2.2, 17]}, "conductivity_over_relaxation_time_by_axis_1e18_per_ohm_m_s": {"best conducting": {"300 K": [0.089, 0.86, 6.9, 34], "600 K": [0.092, 0.59, 5.3, 31], "900 K": [0.6, 0.64, 4.1, 28]}, "second": {"300 K": [0.016, 0.16, 1.6, 14], "600 K": [0.035, 0.16, 1.5, 14], "900 K": [0.33, 0.26, 1.4, 13]}, "third": {"300 K": [0.01, 0.1, 1.1, 12], "600 K": [0.026, 0.11, 1.1, 11], "900 K": [0.28, 0.2, 1.1, 11]}}, "undoped_seebeck_coefficient_microvolt_per_K": {"300 K": -439, "600 K": -242, "900 K": -176}, "undoped_seebeck_coefficient_with_scattering_by_density_of_states_microvolt_per_K": {"300 K": -713, "600 K": -361, "900 K": -242}, "undoped_seebeck_coefficient_by_axis_microvolt_per_K": {"best conducting": {"300 K": -241, "600 K": -164, "900 K": -146}, "second": {"300 K": -615, "600 K": -308, "900 K": -201}, "third": {"300 K": -650, "600 K": -325, "900 K": -210}}, "undoped_conductivity_over_relaxation_time_1e18_per_ohm_m_s": {"300 K": 0.00039, "600 K": 0.064, "900 K": 0.44}, "undoped_conductivity_over_relaxation_time_by_axis_1e18_per_ohm_m_s": {"best conducting": {"300 K": 0.00057, "600 K": 0.092, "900 K": 0.65}, "second": {"300 K": 0.00033, "600 K": 0.055, "900 K": 0.36}, "third": {"300 K": 0.00026, "600 K": 0.044, "900 K": 0.3}}, "undoped_carriers_of_each_sign_per_cm3": {"300 K": 2000000000000000.0, "600 K": 3.9e+17, "900 K": 3.3e+18}, "fermi_level_below_the_valence_band_top_eV": {"300 K": [-0.09, -0.03, 0.06, 0.23], "600 K": [-0.23, -0.12, 0.01, 0.21], "900 K": [-0.32, -0.23, -0.05, 0.18]}, "conductivity_mass_in_electron_masses": {"300 K": [0.73, 0.75, 0.88, 1.4], "600 K": [0.98, 0.99, 1.1, 1.5], "900 K": [1.2, 1.2, 1.3, 1.6]}, "seebeck_mass_in_electron_masses": {"300 K": [1.0, 1.0, 1.1, 1.5], "600 K": [1.2, 1.2, 1.3, 1.6], "900 K": [1.4, 1.4, 1.4, 1.7]}, "highest_power_factor_over_relaxation_time_1e10_W_per_m_K2_s": {"300 K": 5.5, "600 K": 16, "900 K": 30}, "doping_at_that_power_factor_per_cm3": {"300 K": 8e+19, "600 K": 6e+20, "900 K": 1e+21}, "seebeck_coefficient_at_that_power_factor_microvolt_per_K": {"300 K": 145, "600 K": 116, "900 K": 132}, "gap_of_these_bands_eV": 0.42}, "structure": {"cell": {"a": 6.756, "b": 3.995, "c": 7.219, "beta": 90.7}, "sites": [["Ag", "1a", 0, 0, 0], ["Ag", "1a", 0.491, 0, 0.6425], ["Cd", "1b", 0.031, 0.5, 0.5037], ["Sn", "1b", 0.5033, 0.5, 0.1746], ["S", "1a", 0.1285, 0, 0.6801], ["S", "1a", 0.626, 0, -0.0035], ["S", "1b", 0.1512, 0.5, 0.17], ["S", "1b", 0.6471, 0.5, 0.4773]], "relaxed_in": "r²SCAN+rVV10", "starting_structure": "a calculated one from the Materials Project"}, "ground_state": {"method": "r²SCAN+rVV10", "program": "dft", "energy_above_hull_meV_per_atom": 74, "magnetic_order": "none"}, "notes_on_the_results": {"notes": ["HSE06's levels were calculated at every k-point. A rough fit to them, from r²SCAN's bands, served only to choose the first of those k-points.", "The bands have a gap of 0.42 eV, against next to no gap or overlap in r²SCAN with spin–orbit coupling. HSE06 was made self-consistent on a thin k-mesh, which can widen a narrow gap by about 0.05 eV.", "Within 0.3 eV of their top, the valence bands have maxima at Γ (one valley) and at Γ (one valley, 0.15 eV lower).", "The sums count the calculated bands' states within 1.2 eV of the band edges, with BoltzTraP2's limit on the Fermi function's argument (fd._FD_XMAX) set to 60. For the second set, our script finds the mean squared velocity at each energy in bins of 0.005 meV, on up to eight randomly shifted k-meshes.", "BoltzTraP2 interpolated the bands from 245 k-points that symmetry leaves distinct, and misses further points near the edges by about 1 meV. As a check, the sums were repeated with those further points in the interpolation, with other random shifts. That changes the given tables of Seebeck coefficients and conductivities by 1% or less, with a coefficient's size taken as at least 86 μV/K and at most 500.", "If the real crystal has a gap, even HSE06 may leave it too narrow or closed, since the structure was relaxed without one, which can move the bonds that set it.", "The undoped crystal's own electrons and holes change the coefficient by 10 μV/K or more up to 10¹⁸ per cm³ at 600 K and up to 10¹⁹ at 900 K, and the second set's often at heavier doping and lower temperature too. Those values, of which some even have their sign reversed, hang on the gap, and on giving electrons and holes the same relaxation time.", "The highest power factor is sought among the dopings of 10¹⁷ to 10²¹ per cm³ that give the coefficient the carriers' own sign, and leave the Fermi level within 0.5 eV of the gap. At 900 K it is still rising at one of those limits.", "The remaining notes are on the crystal's structure and ground state.", "Another structure of this formula, one from OQMD in space group Pc, lies 68 meV per atom below the crystal."]}, "run_times": {"this_property": ["r²SCAN single point, 2 runs (8 atoms): 8 s (48 k-points) and 40 s (450 k-points) on 4 vCPUs (Intel Xeon).", "r²SCAN single point with band energies, 3 runs (8 atoms, 224 k-points): from 33 s (bands at 337 k-points) to 1.7 min (bands at 1,045 k-points) on 4 vCPUs (Intel Xeon), summing to 3.0 min.", "r²SCAN+SOC single point with band energies, 7 runs (8 atoms, 252 k-points): from 15 s (bands at 5 k-points) to 32 s (bands at 119 k-points) on 16 vCPUs (AMD EPYC), summing to 2.7 min.", "Gaussian-process model of a hybrid's correction to the bands, 4 runs: 2 s each on 4 vCPUs (AMD EPYC), summing to 8 s.", "HSE06+SOC single point with band energies, 3 runs (8 atoms, 30 k-points, light settings): from 61 s (bands at 12 k-points) to 2.0 min (bands at 18 k-points) on 16 vCPUs (AMD EPYC), summing to 4.1 min.", "HSE06+SOC single point with band energies, 2 runs (8 atoms, 30 k-points, light settings): 21 min (bands at 141 k-points) and 41 min (bands at 140 k-points) on 16 vCPUs (Intel Xeon).", "BoltzTraP2, band interpolation and Boltzmann transport, 2 runs (8 atoms, 10 bands): 30 s (245 irreducible k-points) and 33 s (269 irreducible k-points) on 4 vCPUs (AMD EPYC).", "BoltzTraP2, band interpolation and search for valleys (8 atoms, 10 bands, 245 irreducible k-points): 16 s on 4 vCPUs (AMD EPYC).", "Together these used 19 vCPU-hours."]}}